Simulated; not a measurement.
{"formula": "MgZrSb", "space_group": "I4/mmm", "property": "Bader charges", "method": {"name": "r²SCAN, with Bader's analysis of the density", "program": "our DFT code", "known_error": "In our tests on over 100 crystals, our DFT code's and VASP's mean charges of an element differed by 0.01 e in the median, and by about 0.3 e at most, in perchlorates, where our DFT code's match a calculation with all the electrons."}, "notes": ["A Bader charge is not an oxidation state: in a salt it's usually smaller, and in an alloy it also counts how the atoms share the space.", "Our own script averages the atoms' charges, and gives any maximum of the density on a bond between two like atoms of a non-metal or metalloid to those atoms.", "Electrons between the atoms, as in an electride, count as an atom's unless the density has a maximum there.", "The values leave out spin–orbit coupling."], "caution": "The crystal's structure or ground state is in some doubt; see the notes after the results.", "structure": {"cell": {"a": 4.364, "c": 14.818}, "sites": [["Mg", "4e", 0, 0, 0.1607], ["Zr", "4c", 0, 0.5, 0], ["Sb", "4e", 0, 0, 0.3558]], "relaxed_in": "r²SCAN", "starting_structure": "a calculated one, made by putting other elements into a structure from the Materials Project or the Crystallography Open Database and relaxing it with the learned potential PET-OMat"}, "values": {"mean_charges_e": {"Mg": 1.51, "Zr": 0.54, "Sb": -2.05}, "mean_basin_volumes_Å3": {"Mg": 7.4, "Zr": 20.6, "Sb": 42.5}}, "ground_state": {"method": "r²SCAN", "program": "our DFT code", "energy_above_hull_meV_per_atom": 48, "magnetic_order": "none"}, "notes_on_the_results": {"notes": ["The remaining notes are on the crystal's structure and ground state.", "The crystal lies 48 meV per atom above another structure of this formula, one from Alexandria in space group P4/nmm."]}, "run_times": {"this_property": ["Our DFT code, r²SCAN single point with Bader charges (6 atoms, 800 k-points): 15 s on 4 vCPUs (AMD EPYC)."]}}